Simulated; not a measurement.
{"formula": "Co7Rh3", "space_group": "C2/m", "property": "plasma frequency and Fermi velocity", "method": {"name": "r²SCAN", "program": "The DFT code and BoltzTraP2 26.3.1", "known_error": "In our tests on 28 metals, its plasma frequencies missed the measured ones by 13% in the median and were mostly too high, most of all in the magnets Fe and FeSn, at 1.7 and 2.6 times the measured."}, "notes": ["BoltzTraP2 interpolated the bands from 3774 irreducible k-points. The sums over the Fermi surface are at 300 K, without spin–orbit coupling. The plasma frequency is Drude's, unscreened. All electrons are taken to have one mean free path λ, which isn't calculated. Correlations that make electrons heavier are left out.", "These are the figures of the magnetic order that is given, and can change much with that order.", "The remaining notes are on the crystal's structure and ground state.", "r²SCAN puts the magnetic metals Cr, Fe and Co too low in energy beside many of their compounds, so one that has been made can seem unstable, most of all where that element is among its competing phases.", "r²SCAN can give a metal moments that are too large, or that the real one lacks, and can choose the wrong order."], "caution": "The crystal's structure or ground state is in some doubt; see the notes after the results.", "structure": {"cell": {"a": 13.132, "b": 3.654, "c": 5.144, "beta": 102.19}, "sites": [["Co", "2a", 0, 0, 0], ["Co", "4i", 0.2002, 0, 0.5983], ["Co", "4i", 0.4011, 0, 0.6979], ["Co", "4i", 0.4015, 0, 0.1975], ["Rh", "2c", 0, 0, 0.5], ["Rh", "4i", 0.197, 0, 0.1067]], "relaxed_in": "r²SCAN", "starting_structure": "a calculated one from the Alexandria database"}, "values": {"plasma_frequency_eV": 5.77, "rms_fermi_velocity_1e5_m_per_s": 4.43, "resistivity_times_mean_free_path_1e-16_ohm_m2": 8.06, "lowest_plasma_frequency_eV": 5.48, "highest_plasma_frequency_eV": 5.97, "resistivity_times_mean_free_path_along_best_axis_1e-16_ohm_m2": 6.95, "resistivity_times_mean_free_path_along_worst_axis_1e-16_ohm_m2": 9.63, "spin_polarisation_of_current_percent": 28}, "ground_state": {"method": "r²SCAN", "program": "dft", "energy_above_hull_meV_per_atom": 28, "magnetic_order": "ferromagnetic"}, "notes_on_the_results": {"notes": ["The plasma frequency is 5.97 eV at 25° from c, 5.85 along b and 5.48 at 15° from [101], with a root mean square of 5.77.", "The resistivity times λ is 6.95 × 10⁻¹⁶ Ω m² along b, 8.03 at 27° from [10−1] and 9.63 at 21° from [101], with a harmonic mean of 8.06.", "The mean plasma frequency is 4.62 eV for the majority spin and 3.46 eV for the minority spin, which add in squares. In these sums the two spins have 0.14 and 0.64 states per eV and atom, with root-mean-square velocities of 8.31 and 2.93 × 10⁵ m/s. With one relaxation time, the current's spin polarisation is 28%, in favour of the majority spin.", "The remaining notes are on the crystal's structure and ground state.", "The ground state leaves out spin–orbit coupling, which is strong on Rh, and can change or remove the moments, and with them the order and any gap."]}, "run_times": {"this_property": ["r²SCAN single point with band energies, 20 runs (10 atoms, 768 k-points, spin-polarised): from 24 s (bands at 176 k-points) to 2.3 min (bands at 377 k-points) on 16 vCPUs, summing to 15 min.", "BoltzTraP2, band interpolation and Boltzmann transport, 3 runs (10 atoms): from 27 s (21 bands, 1,318 irreducible k-points) to 56 s (21 bands, 494 irreducible k-points) on 4 vCPUs (AMD EPYC), summing to 2.2 min.", "BoltzTraP2, band interpolation and Boltzmann transport (10 atoms, 21 bands, 3,774 irreducible k-points): 72 s on 32 vCPUs (AMD EPYC).", "Together these used 4.7 vCPU-hours."]}}